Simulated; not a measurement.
{"formula": "Ba12P6N", "space_group": "R-3", "property": "orbital make-up of the electronic states", "method": {"name": "r²SCAN+rVV10, with Löwdin's projections of the states", "program": "our DFT code", "known_error": "In our tests on 61 crystals, our DFT code and VASP agreed within 0.05 eV on a centre and 1 point on a share nine times in ten, but another choice of orbitals often changes a share by 10 to 60% of itself, and typically moves a centre by 0.1 eV, or by 0.3 for an early metal's d and 0.7 for a metal's p."}, "notes": ["Our DFT code projects the states on free atoms' orbitals, made orthogonal by Löwdin's method, and our own script averages over energy, so counts and shares are approximate.", "A shell's centre is the mean energy of the middle 80% of its filled states, over all its element's atoms, and its marks are the means around their 10% and 90% points. Its count includes its share of the bonds, so a formally empty shell has one too.", "What a shell has below the lowest energy that is counted, as in the 2s bands of N, O and F, is left out, so its count can be short.", "Energies are from the Fermi level, and states are counted down to −12 eV, or −17 for Ba 5p. A shell may have gaps between its marks, so its centre is a mean and needn't be a level. Weight in a distant band can pull a mark far out, and the centre too.", "Densities of states are of both spins, and are converged to about 5%, except beside narrow peaks and in dips. Those at the Fermi level are averaged over about 0.1 eV, so beside a steep edge they take in its tail.", "The rest of the states lies in shells that aren't named, such as most elements' outer s, or in no orbital, as between the atoms. Most metals' empty p shells aren't projected on, so their neighbours' counts and shares take in part of that weight.", "The empty d shell of Ba is projected on for the shares, and not for the counts.", "The d shell of Ba is wide enough to take in part of the neighbours' states, so its weight at the Fermi level can be too high.", "These states are calculated without spin–orbit coupling, which would split Ba 5p."], "caution": "The crystal's structure or ground state is in some doubt; see the notes after the results.", "structure": {"cell": {"a": 13.687, "c": 13.222}, "sites": [["Ba", "18f", 0.0366, 0.2186, 0.4048], ["Ba", "18f", 0.0478, 0.1973, 0.8928], ["P", "18f", 0.054, 0.2695, 0.6567], ["N", "3a", 0, 0, 0]], "relaxed_in": "r²SCAN+rVV10", "starting_structure": "a calculated one from the Alexandria database"}, "values": {"filled_shells": {"Ba 5p": {"electrons_per_atom": 6.0, "centre_eV": -14.26, "lower_mark_eV": -14.8, "upper_mark_eV": -13.7}, "P 3p": {"electrons_per_atom": 4.8, "centre_eV": -2.1, "lower_mark_eV": -2.7, "upper_mark_eV": -1.6}, "N 2p": {"electrons_per_atom": 4.8, "centre_eV": -1.95, "lower_mark_eV": -2.6, "upper_mark_eV": -1.5}}, "states_at_the_fermi_level_per_eV_per_atom": 0.39, "mean_states_per_eV_per_atom_in_ranges_from_the_fermi_level": {"−1.5 to 0 eV": 0.15, "−0.3 to 0 eV": 0.3, "0 to 0.3 eV": 0.55, "0 to 1.5 eV": 0.83}, "shares_at_the_fermi_level_percent": {"Ba 5d": 77, "P 3p": 6, "the rest": 16}, "states_at_the_fermi_level_per_eV_per_atom_of_its_element": {"Ba 5d": 0.48, "P 3p": 0.075, "N 2p": 0.017}}, "ground_state": {"method": "r²SCAN+rVV10", "program": "our DFT code", "energy_above_hull_meV_per_atom": 69, "magnetic_order": "ferromagnetic", "kind_of_order_is_decided_in_this_method": false}, "notes_on_the_results": {"notes": ["Within 1.5 eV of the Fermi level the density of states, per eV and atom and averaged over about 0.1 eV, is highest (1.01) at +1.15 eV. Unaveraged, it is under 0.002, as in a gap or a very light band, from about −1.38 to −0.73 eV.", "The remaining notes are on the crystal's structure and ground state.", "The magnetic order is undecided, since the lowest states are too close to rank with confidence. DFT often gives a metal weak moments that the real one lacks, so this one's may not be real."]}, "run_times": {"this_property": ["Our DFT code, r²SCAN+rVV10 single point with density of states, 2 runs (19 atoms, 4×4×4 k-mesh, 8×8×8 k-mesh for the density of states, spin-polarised): 2.9 to 3.9 min each on 16 vCPUs.", "Of these, the runs added for the analysis of the shells (methods run: r²SCAN+rVV10) used 62 vCPU-minutes.", "Of these, the runs added for the analysis of the Fermi level (methods run: r²SCAN+rVV10) used 46 vCPU-minutes.", "A calculation may also rest on runs that weren't added for it."]}}